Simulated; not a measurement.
{"formula": "Y2Pd3Ag4", "space_group": "C2/m", "property": "optical response and colour of a metal", "method": {"name": "r²SCAN", "program": "dft", "known_error": "In our tests on 21 metals, its reflectance near 633 nm missed the measured one by 4 percentage points in the median, but by 19 to 28 in copper, TiN and AuAl₂, and in an earlier test by 38 in VN."}, "notes": ["The spectrum is that of independent particles, without local fields or spin–orbit coupling. The free electrons' damping isn't calculated, but taken as 0.1 eV. The transitions between bands are smeared by 0.1 eV, and their lifetimes, which would smooth peaks and dips, are left out.", "A reflectance is a flat surface's at normal incidence, and the colour is that of its mirror reflection in daylight. They and ε are means over polarisations. The film is free-standing and has that mean ε, and the sunlight is AM1.5G. The sphere is far smaller than the wavelength, and a value for a range is a mean over photon energy. The dip is the lowest clear local minimum from 390 to 750 nm, and its place is only rough.", "r²SCAN puts the filled d bands of Ag too high, so any transitions from them begin too low, in a true metal by some tenths of an eV.", "The lowest plasmon is taken as the first energy at which ε₁ rises through zero with an ε₂ under 2, or under 5 if that zero is sharp. The strongest peak of energy loss can lie far higher. Over 8 eV ε₁ often grazes zero, so the plasmon can be many eV wide, and another zero could have counted. Its energy hasn't been tested against measurement."], "structure": {"cell": {"a": 9.837, "b": 4.191, "c": 8.85, "beta": 114.38}, "sites": [["Y", "4i", 0.3294, 0, 0.7651], ["Pd", "2a", 0, 0, 0], ["Pd", "4i", 0.3418, 0, 0.4448], ["Ag", "4i", 0.0036, 0, 0.3392], ["Ag", "4i", 0.3325, 0, 0.1105]], "relaxed_in": "r²SCAN", "starting_structure": "a calculated one from the Alexandria database"}, "values": {"unscreened_plasma_energy_of_free_electrons_eV": 4.35, "least_unscreened_plasma_energy_over_polarisations_eV": 4.06, "polarisation_of_plasmon_and_onset": "none, as they are those of the mean ε", "lowest_plasmon_eV": 9.35, "interband_onset_eV": null, "reflectance_percent": {"450 nm": 45, "550 nm": 44, "633 nm": 42, "650 nm": 42}, "permittivity_at_633_nm": {"ε1": 1.8, "ε2": 11}, "dip_in_reflectance": {"wavelength_nm": 610, "reflectance_percent": 41}, "interband_ε2": {"0.5 eV": 53, "0.75 eV": 38, "1 eV": 26, "1.25 eV": 19, "1.5 eV": 14, "2 eV": 11, "3 eV": 13, "5 eV": 7.0}, "colour_CIELAB": {"L*": 72, "a*": -2, "b*": -1, "C*": 2}, "sunlight_absorbed_by_an_opaque_piece_percent": 45, "daylight_through_a_10_nm_film_percent": 34, "width_of_hyperbolic_range_eV": 0.0, "absorption_of_a_small_sphere_in_water_um2_per_um3": {"400 to 700 nm": 17, "700 to 1350 nm": 8.4}, "mean_interband_ε2_from_800_to_2500_nm": 28}, "ground_state": {"method": "r²SCAN", "program": "dft", "energy_above_hull_meV_per_atom": 66, "magnetic_order": "none"}, "notes_on_the_results": {"notes": ["The free electrons' plasma energy is 4.35 eV (4.5 at 45° from c, 4.5 along b and 4.1 at 21° from a). The mean ε₁ first rises through zero at 1.82 eV, but with an ε₂ of 11 that is too damped to count as a plasmon. The lowest zero that is sharp, or has little loss, is the plasmon at 9.35 eV.", "Up to 8 eV, the mean ε₂ of the transitions between bands has a local peak of 13 at 3.0 eV. It is already over 1 at 0.3 eV, the lowest energy that is looked at, so no onset is given. A clear window, in which it stays under 1 just above the plasmon, is looked for only where the plasmon lies under 5 eV.", "At 633 nm, by axis, ε is −0.67 + 10i at 35° from c, 2.1 + 14i along b and 4.0 + 9.9i at 10° from a. Depending on the polarisation, the reflectance runs from 37 to 45%, a contrast of 9 points by the unrounded values.", "The absorption of a small sphere of it in water has no strong, clear peak between 0.5 and 5 eV, but rises to 70 μm² per μm³ by 5 eV. The sphere's plasmon needs ε₁ near −3.5 and a small ε₂.", "From 3.95 eV to 4.41 eV, ε₁ is negative for one polarisation and positive for another, and that is the widest of several such stretches. But to count as hyperbolic it has to be larger in size than ε₂ in both, and no such range is 0.05 eV wide. Within that stretch it comes nearest at 4.28 eV, where ε is −2.9 + 7.1i at 11° from a and 0.72 + 8.7i at 35° from c."]}, "run_times": {"this_property": ["r²SCAN single point with independent-particle optics (9 atoms, 450 k-points, 152 bands, k·p interpolation between the k-points): 55 s on 16 vCPUs (AMD EPYC)."]}}